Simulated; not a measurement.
{"material": "NiAl(110) on LaGaO₃(120) (orthorhombic perovskite structure)", "family": "metal films on ceramics with which they would react", "design": {"metal": "NiAl(110)", "substrate": "LaGaO3(120)"}, "interface": "NiAl(110) on LaGaO₃(120) (orthorhombic perovskite structure)", "metal_structure": "caesium chloride", "model": "A clean film on a clean face, at 0 K. It is strained to a common cell with at least six of its atoms to a layer, and never to a smaller one or a multiple of that, even where the two lattices match, so it usually meets the face at many different sites. The work of adhesion is the work to part them, or twice the metal's surface energy if that is less. The contact angle follows from it by the Young–Dupré equation.", "method": "r²SCAN+rVV10 with PAW at 450 eV, in the DFT code. The learned potential PET-MAD searched for the face's reconstruction and the film's placing, and DFT relaxed the lowest that it found, with the ceramic's lower half held and the film's outer layers rigid. There is no dipole correction. Each material's crystal and surface energy, and an insulator's band edges, were calculated once beforehand, and aren't among this design's timed runs.", "check_against_measurements": {"summary": "This method failed its check. On 45 pairs that would react, changes in the work of adhesion were 1.3 J/m² from those of liquid drops, mostly read at second hand, where 0.45 was allowed and predicting none gives 0.94. Under half of the large changes had the right sign. The drops' works were divided by 0.78, for temperature. A real drop lies on the products of its reaction, while this film lies on the unreacted crystal. The angle was not scored, and the height and any barrier are unchecked.", "properties": {}}, "known_limit": "The work to part is the strained film's, while the metal's surface energy is the unstrained one. The contact angle, the cap on the work of adhesion and any interface energy therefore mix the two, and may be biased where the strain changes the film's area by over 5%, as it does in this cell. The size of that bias wasn't calculated.", "warnings": ["The film is perfectly ordered, and none of its elements is let gather at a face. Its contact angle is only formal."], "caution": "Some of these results are doubtful; see the notes after them.", "work_of_adhesion_J_per_m2": 1.02, "work_to_part_J_per_m2": 1.02, "work_to_part_before_sides_relax_J_per_m2": 1.72, "work_to_part_by_PET_MAD_J_per_m2": 0.66, "given_back_as_sides_relax_J_per_m2": {"film": 0.23, "ceramic": 0.47}, "contact_angle_degrees": 119, "metal_surface_energy_J_per_m2": 2.0, "ceramic_surface_energy_mean_of_both_faces_J_per_m2": 1.56, "first_layer_above_highest_ceramic_atom_angstrom": 2.0, "first_layer_to_nearest_ceramic_atom": {"Al–O": {"least_angstrom": 1.8, "mean_angstrom": 2.96, "film_atoms": 14, "film_atoms_near_the_least": 4, "near_means_within_angstrom": 0.35}, "Al–La": {"least_angstrom": 3.28, "mean_angstrom": 3.74, "film_atoms": 14, "film_atoms_near_the_least": 7, "near_means_within_angstrom": 0.35}, "Al–Ga": {"least_angstrom": 2.9, "mean_angstrom": 3.61, "film_atoms": 14, "film_atoms_near_the_least": 3, "near_means_within_angstrom": 0.35}, "Ni–O": {"least_angstrom": 1.99, "mean_angstrom": 3.31, "film_atoms": 14, "film_atoms_near_the_least": 1, "near_means_within_angstrom": 0.35}, "Ni–La": {"least_angstrom": 3.27, "mean_angstrom": 4.16, "film_atoms": 14, "film_atoms_near_the_least": 3, "near_means_within_angstrom": 0.35}, "Ni–Ga": {"least_angstrom": 2.44, "mean_angstrom": 4.08, "film_atoms": 14, "film_atoms_near_the_least": 1, "near_means_within_angstrom": 0.35}}, "in_the_top_angstrom_of_a_cell_of_the_bare_face": "2 O and 1 La", "area_angstrom2": 147.9, "film_principal_strains": [-0.0362, -0.0505], "angle_as_laid_between_film_shortest_in_plane_bond_and_face_shortest_repeat_degrees": 54.3, "k_mesh": [5, 1, 1], "electron_barrier_with_HSE06_edges_eV": 2.36, "ceramic_HSE06_gap_on_its_mesh_eV": 5.53, "barrier_range_over_the_middle_atoms_eV": 0.88, "barrier_definition": "The bulk's HSE06 conduction edge, lined up on the electrostatic potential at the slab's middle atoms, less the slab's r²SCAN+rVV10 Fermi level. The range is the span of those atoms' line-ups. That span is between single sites of a thin, relaxed slab, and isn't the mean's error. In 173 test designs the innermost atoms alone moved the mean by at most about 0.25 eV.", "bulk_HSE06_and_r2SCAN_edges_seconds_on_16_CPUs": 175, "crystals": ["LaGaO₃ is indexed in Pnma, with a = 5.481 Å, b = 7.755 Å, c = 5.508 Å, as DFT relaxed it. It started from the Crystallography Open Database's entry 1526869, which PET-MAD relaxed first.", "NiAl is indexed in Pm-3m, with a = 2.857 Å, as DFT relaxed it. It started from the Crystallography Open Database's entry 9008802, which PET-MAD relaxed first."], "structure_relaxed_by_PET_MAD": {"cell_angstrom": [[0.0, 5.508, 0.0], [-26.856, 0.0, 0.0], [0.0, 0.0, 29.102]], "elements": ["O", "O", "O", "O", "La", "La", "O", "O", "Ga", "Ga", "Ga", "Ga", "O", "O", "La", "La", "O", "O", "O", "O", "O", "O", "O", "O", "La", "La", "O", "O", "Ga", "Ga", "Ga", "Ga", "O", "O", "La", "La", "O", "O", "O", "O", "O", "O", "O", "O", "La", "La", "O", "O", "Ga", "Ga", "Ga", "Ga", "O", "O", "La", "La", "O", "O", "O", "O", "O", "O", "O", "O", "La", "La", "O", "O", "Ga", "Ga", "Ga", "Ga", "O", "O", "La", "La", "O", "O", "O", "O", "O", "O", "O", "O", "La", "La", "O", "O", "Ga", "Ga", "Ga", "Ga", "O", "O", "La", "La", "O", "O", "O", "O", "O", "O", "O", "O", "La", "La", "O", "O", "Ga", "Ga", "Ga", "Ga", "O", "O", "La", "La", "O", "O", "O", "O", "Al", "Al", "Al", "Al", "Al", "Al", "Al", "Al", "Al", "Al", "Al", "Al", "Al", "Al", "Ni", "Ni", "Ni", "Ni", "Ni", "Ni", "Ni", "Ni", "Ni", "Ni", "Ni", "Ni", "Ni", "Ni", "Al", "Al", "Al", "Al", "Al", "Al", "Al", "Al", "Al", "Al", "Al", "Al", "Al", "Al", "Ni", "Ni", "Ni", "Ni", "Ni", "Ni", "Ni", "Ni", "Ni", "Ni", "Ni", "Ni", "Ni", "Ni", "Al", "Al", "Al", "Al", "Al", "Al", "Al", "Al", "Al", "Al", "Al", "Al", "Al", "Al", "Ni", "Ni", "Ni", "Ni", "Ni", "Ni", "Ni", "Ni", "Ni", "Ni", "Ni", "Ni", "Ni", "Ni", "Al", "Al", "Al", "Al", "Al", "Al", "Al", "Al", "Al", "Al", "Al", "Al", "Al", "Al", "Ni", "Ni", "Ni", "Ni", "Ni", "Ni", "Ni", "Ni", "Ni", "Ni", "Ni", "Ni", "Ni", "Ni"], "positions_angstrom": [[-12.5, 0.548, 5.5], [-25.928, 0.548, 5.5], [-5.732, 4.667, 5.714], [-19.16, 4.667, 5.714], [-1.047, 5.444, 6.384], [-14.475, 5.444, 6.384], [-7.574, 2.326, 6.558], [-21.003, 2.326, 6.558], [-11.152, 5.506, 6.522], [-24.58, 5.506, 6.522], [-4.421, 0.019, 6.577], [-17.849, 0.019, 6.577], [-0.87, 3.146, 6.55], [-14.298, 3.146, 6.55], [-7.69, 0.042, 6.486], [-21.118, 0.042, 6.486], [-3.196, 1.364, 6.61], [-16.624, 1.364, 6.61], [-9.814, 4.277, 6.776], [-23.242, 4.277, 6.776], [-10.318, 1.453, 7.332], [-23.746, 1.453, 7.332], [-3.433, 4.195, 7.437], [-16.861, 4.195, 7.437], [-12.398, 2.671, 7.899], [-25.826, 2.671, 7.899], [-5.589, 0.497, 8.012], [-19.017, 0.497, 8.012], [-2.248, 2.703, 7.809], [-15.676, 2.703, 7.809], [-8.956, 2.759, 7.796], [-22.384, 2.759, 7.796], [-12.283, 5.054, 8.016], [-25.711, 5.054, 8.016], [-5.59, 2.873, 7.903], [-19.018, 2.873, 7.903], [-1.051, 1.226, 8.467], [-14.479, 1.226, 8.467], [-7.623, 4.105, 8.588], [-21.051, 4.105, 8.588], [-8.114, 1.268, 8.983], [-21.542, 1.268, 8.983], [-1.228, 4.042, 9.093], [-14.656, 4.042, 9.093], [-10.095, 0.018, 9.54], [-23.523, 0.018, 9.54], [-3.394, 2.343, 9.405], [-16.822, 2.343, 9.405], [-6.724, 0.02, 9.611], [-20.152, 0.02, 9.611], [-0.018, 5.489, 9.59], [-13.446, 5.489, 9.59], [-10.064, 3.145, 9.445], [-23.492, 3.145, 9.445], [-3.258, 5.47, 9.649], [-16.686, 5.47, 9.649], [-12.252, 1.498, 10.022], [-25.68, 1.498, 10.022], [-5.337, 4.251, 10.165], [-18.765, 4.251, 10.165], [-5.87, 1.508, 10.588], [-19.252, 1.498, 10.601], [-12.389, 4.224, 10.644], [-25.774, 4.286, 10.746], [-7.963, 2.732, 10.956], [-21.353, 2.74, 11.0], [-1.113, 0.369, 11.286], [-14.54, 0.37, 11.196], [-11.177, 2.752, 11.052], [-24.621, 2.742, 11.099], [-4.439, 2.77, 11.027], [-17.879, 2.77, 11.046], [-7.807, 5.131, 11.229], [-21.127, 5.117, 11.321], [-1.023, 2.794, 11.314], [-14.526, 2.778, 11.089], [-10.023, 1.273, 11.546], [-23.289, 1.326, 11.498], [-3.109, 4.005, 11.716], [-16.53, 4.029, 11.677], [-3.606, 1.347, 12.084], [-16.949, 1.381, 12.054], [-10.13, 3.991, 12.145], [-23.348, 3.937, 12.189], [-5.667, 0.132, 12.738], [-18.966, 0.113, 12.751], [-12.271, 2.385, 12.706], [-25.627, 2.326, 12.686], [-2.31, 0.068, 12.926], [-15.633, 0.035, 12.836], [-8.993, 5.485, 12.809], [-22.474, 5.588, 12.704], [-5.598, 3.228, 12.761], [-19.044, 3.245, 12.885], [-12.237, 5.478, 12.7], [-25.86, 5.448, 12.925], [-7.933, 1.569, 13.176], [-21.14, 1.41, 13.319], [-1.085, 4.215, 13.548], [-14.311, 4.181, 13.346], [-1.383, 1.624, 13.809], [-14.727, 1.489, 13.767], [-7.994, 4.274, 13.981], [-21.392, 3.914, 14.724], [-3.573, 2.868, 14.164], [-16.736, 2.886, 14.176], [-10.397, 0.375, 14.081], [-23.742, 0.377, 14.056], [-6.907, 2.836, 14.055], [-20.14, 2.631, 14.311], [-0.523, 2.978, 14.909], [-13.461, 2.738, 14.154], [-3.743, 5.142, 14.118], [-16.978, 5.124, 14.084], [-10.106, 2.682, 14.241], [-23.665, 2.663, 14.232], [-5.782, 1.696, 14.947], [-18.712, 1.67, 15.02], [-12.176, 3.109, 15.342], [-25.646, 3.862, 14.932], [-21.75, 1.443, 17.383], [-18.188, 1.424, 16.75], [-14.123, 1.434, 17.356], [-10.186, 1.424, 17.439], [-6.248, 1.448, 16.658], [-2.481, 1.435, 17.375], [-25.444, 1.436, 17.39], [-21.663, 4.233, 16.482], [-17.998, 4.201, 17.394], [-14.18, 4.224, 17.364], [-10.131, 4.233, 17.444], [-6.324, 4.2, 17.38], [-2.504, 4.213, 17.361], [-25.45, 4.22, 16.684], [-23.558, 2.912, 17.517], [-19.942, 2.888, 17.62], [-16.117, 2.77, 17.432], [-12.141, 2.854, 17.319], [-8.218, 2.769, 17.45], [-4.41, 2.813, 17.572], [-0.55, 2.841, 17.347], [-23.561, -0.027, 17.525], [-19.933, 0.006, 17.621], [-16.14, 0.144, 17.48], [-12.165, 0.068, 17.553], [-8.172, 0.143, 17.534], [-4.437, 0.094, 17.571], [-0.515, 0.04, 17.527], [-23.632, 1.451, 19.497], [-19.821, 1.451, 19.523], [-16.001, 1.45, 19.491], [-12.147, 1.47, 19.461], [-8.27, 1.458, 19.51], [-4.434, 1.448, 19.526], [-0.584, 1.457, 19.476], [-23.635, 4.207, 19.528], [-19.825, 4.201, 19.58], [-16.005, 4.206, 19.464], [-12.145, 4.189, 19.466], [-8.269, 4.199, 19.484], [-4.431, 4.205, 19.529], [-0.585, 4.194, 19.478], [-21.739, 2.83, 19.566], [-17.913, 2.819, 19.53], [-14.079, 2.829, 19.502], [-10.209, 2.829, 19.54], [-6.35, 2.819, 19.524], [-2.496, 2.825, 19.535], [-25.54, 2.837, 19.478], [-21.733, 0.069, 19.567], [-17.922, 0.077, 19.535], [-14.073, 0.072, 19.547], [-10.21, 0.074, 19.56], [-6.353, 0.075, 19.553], [-2.498, 0.071, 19.538], [-25.535, 0.072, 19.54], [-21.717, 1.45, 21.581], [-17.88, 1.45, 21.581], [-14.044, 1.45, 21.581], [-10.207, 1.45, 21.581], [-6.37, 1.45, 21.581], [-2.534, 1.45, 21.581], [-25.553, 1.45, 21.581], [-21.717, 4.204, 21.581], [-17.88, 4.204, 21.581], [-14.044, 4.204, 21.581], [-10.207, 4.204, 21.581], [-6.37, 4.204, 21.581], [-2.534, 4.204, 21.581], [-25.553, 4.204, 21.581], [-23.635, 2.827, 21.581], [-19.798, 2.827, 21.581], [-15.962, 2.827, 21.581], [-12.125, 2.827, 21.581], [-8.289, 2.827, 21.581], [-4.452, 2.827, 21.581], [-0.615, 2.827, 21.581], [-23.635, 0.073, 21.581], [-19.798, 0.073, 21.581], [-15.962, 0.073, 21.581], [-12.125, 0.073, 21.581], [-8.289, 0.073, 21.581], [-4.452, 0.073, 21.581], [-0.615, 0.073, 21.581], [-23.635, 1.45, 23.602], [-19.798, 1.45, 23.602], [-15.962, 1.45, 23.602], [-12.125, 1.45, 23.602], [-8.289, 1.45, 23.602], [-4.452, 1.45, 23.602], [-0.615, 1.45, 23.602], [-23.635, 4.204, 23.602], [-19.798, 4.204, 23.602], [-15.962, 4.204, 23.602], [-12.125, 4.204, 23.602], [-8.289, 4.204, 23.602], [-4.452, 4.204, 23.602], [-0.615, 4.204, 23.602], [-21.717, 2.827, 23.602], [-17.88, 2.827, 23.602], [-14.044, 2.827, 23.602], [-10.207, 2.827, 23.602], [-6.37, 2.827, 23.602], [-2.534, 2.827, 23.602], [-25.553, 2.827, 23.602], [-21.717, 0.073, 23.602], [-17.88, 0.073, 23.602], [-14.044, 0.073, 23.602], [-10.207, 0.073, 23.602], [-6.37, 0.073, 23.602], [-2.534, 0.073, 23.602], [-25.553, 0.073, 23.602]]}, "structure_relaxed_by_DFT": {"cell_angstrom": [[0.0, 5.508, 0.0], [-26.856, 0.0, 0.0], [0.0, 0.0, 29.102]], "elements": ["O", "O", "O", "O", "La", "La", "O", "O", "Ga", "Ga", "Ga", "Ga", "O", "O", "La", "La", "O", "O", "O", "O", "O", "O", "O", "O", "La", "La", "O", "O", "Ga", "Ga", "Ga", "Ga", "O", "O", "La", "La", "O", "O", "O", "O", "O", "O", "O", "O", "La", "La", "O", "O", "Ga", "Ga", "Ga", "Ga", "O", "O", "La", "La", "O", "O", "O", "O", "O", "O", "O", "O", "La", "La", "O", "O", "Ga", "Ga", "Ga", "Ga", "O", "O", "La", "La", "O", "O", "O", "O", "O", "O", "O", "O", "La", "La", "O", "O", "Ga", "Ga", "Ga", "Ga", "O", "O", "La", "La", "O", "O", "O", "O", "O", "O", "O", "O", "La", "La", "O", "O", "Ga", "Ga", "Ga", "Ga", "O", "O", "La", "La", "O", "O", "O", "O", "Al", "Al", "Al", "Al", "Al", "Al", "Al", "Al", "Al", "Al", "Al", "Al", "Al", "Al", "Ni", "Ni", "Ni", "Ni", "Ni", "Ni", "Ni", "Ni", "Ni", "Ni", "Ni", "Ni", "Ni", "Ni", "Al", "Al", "Al", "Al", "Al", "Al", "Al", "Al", "Al", "Al", "Al", "Al", "Al", "Al", "Ni", "Ni", "Ni", "Ni", "Ni", "Ni", "Ni", "Ni", "Ni", "Ni", "Ni", "Ni", "Ni", "Ni", "Al", "Al", "Al", "Al", "Al", "Al", "Al", "Al", "Al", "Al", "Al", "Al", "Al", "Al", "Ni", "Ni", "Ni", "Ni", "Ni", "Ni", "Ni", "Ni", "Ni", "Ni", "Ni", "Ni", "Ni", "Ni", "Al", "Al", "Al", "Al", "Al", "Al", "Al", "Al", "Al", "Al", "Al", "Al", "Al", "Al", "Ni", "Ni", "Ni", "Ni", "Ni", "Ni", "Ni", "Ni", "Ni", "Ni", "Ni", "Ni", "Ni", "Ni"], "positions_angstrom": [[-12.5, 0.548, 5.5], [-25.928, 0.548, 5.5], [-5.732, 4.667, 5.714], [-19.16, 4.667, 5.714], [-1.047, 5.444, 6.384], [-14.475, 5.444, 6.384], [-7.574, 2.326, 6.558], [-21.003, 2.326, 6.558], [-11.152, 5.506, 6.522], [-24.58, 5.506, 6.522], [-4.421, 0.019, 6.577], [-17.849, 0.019, 6.577], [-0.87, 3.146, 6.55], [-14.298, 3.146, 6.55], [-7.69, 0.042, 6.486], [-21.118, 0.042, 6.486], [-3.196, 1.364, 6.61], [-16.624, 1.364, 6.61], [-9.814, 4.277, 6.776], [-23.242, 4.277, 6.776], [-10.318, 1.453, 7.332], [-23.746, 1.453, 7.332], [-3.433, 4.195, 7.437], [-16.861, 4.195, 7.437], [-12.398, 2.671, 7.899], [-25.826, 2.671, 7.899], [-5.589, 0.497, 8.012], [-19.017, 0.497, 8.012], [-2.248, 2.703, 7.809], [-15.676, 2.703, 7.809], [-8.956, 2.759, 7.796], [-22.384, 2.759, 7.796], [-12.283, 5.054, 8.016], [-25.711, 5.054, 8.016], [-5.59, 2.873, 7.903], [-19.018, 2.873, 7.903], [-1.051, 1.226, 8.467], [-14.479, 1.226, 8.467], [-7.623, 4.105, 8.588], [-21.051, 4.105, 8.588], [-8.114, 1.268, 8.983], [-21.542, 1.268, 8.983], [-1.228, 4.042, 9.093], [-14.656, 4.042, 9.093], [-10.095, 0.018, 9.54], [-23.523, 0.018, 9.54], [-3.394, 2.343, 9.405], [-16.822, 2.343, 9.405], [-6.724, 0.02, 9.611], [-20.152, 0.02, 9.611], [-0.018, 5.489, 9.59], [-13.446, 5.489, 9.59], [-10.064, 3.145, 9.445], [-23.492, 3.145, 9.445], [-3.258, 5.47, 9.649], [-16.686, 5.47, 9.649], [-12.252, 1.498, 10.022], [-25.68, 1.498, 10.022], [-5.337, 4.251, 10.165], [-18.765, 4.251, 10.165], [-5.874, 1.505, 10.581], [-19.259, 1.495, 10.595], [-12.384, 4.231, 10.65], [-25.772, 4.281, 10.728], [-7.947, 2.74, 10.968], [-21.339, 2.742, 11.016], [-1.118, 0.376, 11.251], [-14.551, 0.372, 11.179], [-11.172, 2.748, 11.052], [-24.618, 2.745, 11.094], [-4.443, 2.767, 11.031], [-17.888, 2.772, 11.061], [-7.814, 5.123, 11.211], [-21.137, 5.113, 11.318], [-1.028, 2.784, 11.294], [-14.517, 2.765, 11.095], [-10.013, 1.269, 11.532], [-23.294, 1.331, 11.498], [-3.102, 4.011, 11.687], [-16.521, 4.03, 11.66], [-3.612, 1.333, 12.064], [-16.955, 1.369, 12.048], [-10.121, 3.98, 12.145], [-23.377, 3.967, 12.171], [-5.671, 0.118, 12.744], [-18.975, 0.107, 12.768], [-12.277, 2.367, 12.69], [-25.642, 2.332, 12.69], [-2.306, 0.055, 12.894], [-15.638, 0.025, 12.816], [-8.989, 5.48, 12.788], [-22.46, 5.59, 12.712], [-5.596, 3.217, 12.753], [-19.05, 3.244, 12.858], [-12.241, 5.464, 12.724], [-25.831, 5.459, 12.892], [-7.918, 1.554, 13.159], [-21.147, 1.425, 13.309], [-1.052, 4.22, 13.483], [-14.308, 4.179, 13.326], [-1.408, 1.63, 13.758], [-14.716, 1.493, 13.72], [-7.969, 4.266, 13.943], [-21.396, 3.962, 14.625], [-3.559, 2.844, 14.161], [-16.724, 2.869, 14.164], [-10.388, 0.374, 14.06], [-23.741, 0.399, 14.048], [-6.902, 2.819, 14.063], [-20.138, 2.635, 14.325], [-0.492, 2.995, 14.851], [-13.459, 2.741, 14.14], [-3.733, 5.114, 14.094], [-16.973, 5.099, 14.073], [-10.096, 2.668, 14.232], [-23.66, 2.676, 14.209], [-5.784, 1.669, 14.936], [-18.693, 1.645, 14.966], [-12.158, 3.177, 15.284], [-25.633, 3.899, 14.924], [-21.746, 1.457, 17.298], [-18.189, 1.436, 16.73], [-14.12, 1.434, 17.266], [-10.19, 1.425, 17.39], [-6.238, 1.462, 16.669], [-2.487, 1.431, 17.305], [-25.443, 1.448, 17.315], [-21.656, 4.254, 16.411], [-17.977, 4.201, 17.316], [-14.192, 4.24, 17.281], [-10.123, 4.253, 17.392], [-6.331, 4.195, 17.296], [-2.497, 4.216, 17.285], [-25.466, 4.219, 16.693], [-23.547, 2.943, 17.462], [-19.94, 2.917, 17.544], [-16.106, 2.76, 17.389], [-12.132, 2.883, 17.251], [-8.229, 2.773, 17.411], [-4.408, 2.823, 17.535], [-0.568, 2.834, 17.286], [-23.556, -0.027, 17.47], [-19.925, 0.002, 17.552], [-16.14, 0.162, 17.431], [-12.161, 0.074, 17.498], [-8.175, 0.152, 17.464], [-4.434, 0.082, 17.528], [-0.515, 0.051, 17.461], [-23.63, 1.457, 19.407], [-19.823, 1.459, 19.43], [-15.988, 1.456, 19.43], [-12.148, 1.482, 19.386], [-8.276, 1.459, 19.441], [-4.419, 1.451, 19.458], [-0.578, 1.463, 19.396], [-23.63, 4.212, 19.46], [-19.813, 4.207, 19.506], [-16.004, 4.211, 19.388], [-12.145, 4.19, 19.397], [-8.263, 4.208, 19.408], [-4.427, 4.205, 19.467], [-0.584, 4.195, 19.391], [-21.734, 2.838, 19.498], [-17.909, 2.816, 19.437], [-14.079, 2.838, 19.376], [-10.204, 2.837, 19.457], [-6.346, 2.814, 19.435], [-2.485, 2.83, 19.44], [-25.534, 2.851, 19.372], [-21.728, 0.073, 19.49], [-17.918, 0.095, 19.438], [-14.071, 0.077, 19.459], [-10.216, 0.08, 19.495], [-6.345, 0.089, 19.448], [-2.49, 0.071, 19.459], [-25.534, 0.07, 19.44], [-21.717, 1.455, 21.507], [-17.88, 1.455, 21.507], [-14.043, 1.455, 21.507], [-10.207, 1.455, 21.507], [-6.37, 1.455, 21.507], [-2.534, 1.455, 21.507], [-25.553, 1.455, 21.507], [-21.717, 4.208, 21.507], [-17.88, 4.208, 21.507], [-14.043, 4.208, 21.507], [-10.207, 4.208, 21.507], [-6.37, 4.208, 21.507], [-2.534, 4.208, 21.507], [-25.553, 4.208, 21.507], [-23.635, 2.831, 21.507], [-19.798, 2.831, 21.507], [-15.962, 2.831, 21.507], [-12.125, 2.831, 21.507], [-8.288, 2.831, 21.507], [-4.452, 2.831, 21.507], [-0.615, 2.831, 21.507], [-23.635, 0.078, 21.507], [-19.798, 0.078, 21.507], [-15.962, 0.078, 21.507], [-12.125, 0.078, 21.507], [-8.288, 0.078, 21.507], [-4.452, 0.078, 21.507], [-0.615, 0.078, 21.507], [-23.635, 1.455, 23.527], [-19.798, 1.455, 23.527], [-15.962, 1.455, 23.527], [-12.125, 1.455, 23.527], [-8.288, 1.455, 23.527], [-4.452, 1.455, 23.527], [-0.615, 1.455, 23.527], [-23.635, 4.208, 23.527], [-19.798, 4.208, 23.527], [-15.962, 4.208, 23.527], [-12.125, 4.208, 23.527], [-8.288, 4.208, 23.527], [-4.452, 4.208, 23.527], [-0.615, 4.208, 23.527], [-21.717, 2.831, 23.527], [-17.88, 2.831, 23.527], [-14.043, 2.831, 23.527], [-10.207, 2.831, 23.527], [-6.37, 2.831, 23.527], [-2.534, 2.831, 23.527], [-25.553, 2.831, 23.527], [-21.717, 0.078, 23.527], [-17.88, 0.078, 23.527], [-14.043, 0.078, 23.527], [-10.207, 0.078, 23.527], [-6.37, 0.078, 23.527], [-2.534, 0.078, 23.527], [-25.553, 0.078, 23.527]]}, "notes_on_the_results": {"warnings": ["The first layer has been pulled out of shape. For 1 of its 14 Al, the nearest atom of the film's other layers is 3.35 Å away, against 2.44 Å as it was laid. Parting the film just behind that layer wasn't calculated.", "By PET-MAD's energies of known phases, these two would react, by 0.40 eV an atom. This is their contact before any new phase has grown."]}, "run_times": ["search of a film's placings with PET-MAD (232 atoms): 256 s on 16 vCPUs (Intel Xeon).", "r²SCAN+rVV10 relaxation of a slab, 5 runs (112 to 232 atoms): 85 to 857 s each on 16 vCPUs (AMD EPYC, Intel Xeon).", "r²SCAN+rVV10 levels of a slab (232 atoms): 384 s on 16 vCPUs (Intel Xeon)."]}